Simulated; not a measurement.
{"formula": "Ti2Rh5As", "space_group": "Pbam", "property": "plasma frequency and Fermi velocity", "method": {"name": "r²SCAN", "program": "The DFT code and BoltzTraP2 26.3.1", "known_error": "In our tests on 28 metals, its plasma frequencies missed the measured ones by 13% in the median and were mostly too high, most of all in the magnets Fe and FeSn, at 1.7 and 2.6 times the measured."}, "notes": ["BoltzTraP2 interpolated the bands from 1065 irreducible k-points. The sums over the Fermi surface are at 300 K, without spin–orbit coupling. The plasma frequency is Drude's, unscreened. All electrons are taken to have one mean free path λ, which isn't calculated. Correlations that make electrons heavier are left out."], "caution": "Some of these results are doubtful; see the notes after them.", "structure": {"cell": {"a": 5.423, "b": 10.526, "c": 3.934}, "sites": [["Ti", "4g", 0.1707, 0.1438, 0], ["Rh", "2b", 0, 0, 0.5], ["Rh", "4g", 0.1914, 0.3924, 0], ["Rh", "4h", 0.0723, 0.7418, 0.5], ["As", "2d", 0, 0.5, 0.5]], "relaxed_in": "r²SCAN", "starting_structure": "a calculated one from the Alexandria database"}, "values": {"plasma_frequency_eV": 0.99, "rms_fermi_velocity_1e5_m_per_s": 2.36, "resistivity_times_mean_free_path_1e-16_ohm_m2": 130, "lowest_plasma_frequency_eV": 0.8, "highest_plasma_frequency_eV": 1.13, "resistivity_times_mean_free_path_along_best_axis_1e-16_ohm_m2": 91.0, "resistivity_times_mean_free_path_along_worst_axis_1e-16_ohm_m2": 205}, "ground_state": {"method": "r²SCAN", "program": "dft", "energy_above_hull_meV_per_atom": 0, "magnetic_order": "none"}, "notes_on_the_results": {"notes": ["The plasma frequency is 1.13 eV along c, 1.01 along b and 0.80 along a, with a root mean square of 0.99. On their own k-mesh, these sums have 0.094 states per eV and atom at the Fermi level.", "The resistivity times λ is 91.0 × 10⁻¹⁶ Ω m² along c, 138 along b and 205 along a, with a harmonic mean of 130.", "In this method it has few carriers, whose number rests on a slight overlap of the bands, so these figures are only rough."]}, "run_times": {"this_property": ["r²SCAN single point with band energies, 8 runs (16 atoms, 192 k-points): from 12 s (bands at 70 k-points) to 39 s (bands at 320 k-points) on 16 vCPUs (AMD EPYC), summing to 3.6 min.", "BoltzTraP2, band interpolation and Boltzmann transport, 4 runs (16 atoms, 8 bands): from 3 s (70 irreducible k-points) to 8 s (1,065 irreducible k-points) on 4 vCPUs (AMD EPYC), summing to 17 s.", "Together these used 60 vCPU-minutes."]}}